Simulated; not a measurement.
{"formula": "Ho3PON4", "space_group": "I4/mcm", "property": "band gap under pressure", "method": {"name": "r²SCAN, from cells of slightly less and more volume with the shape and atoms relaxed, at 0 K", "program": "our DFT code", "known_error": "In our tests of r²SCAN on nine mostly stiff crystals without moments, the gap's dE/d ln V was on average 1.0 eV from the measured one and its dE/dP 7 meV per GPa, though a soft crystal's error per GPa can be many times that; none of those tests used our PAW files with 4f in the core."}, "notes": ["With 4f held in the core, the band edges are those of the other electrons, and the real crystal may have a 4f level between them.", "The remaining notes are on the crystal's structure and ground state.", "Ho is calculated as trivalent, with its 4f electrons held in the core, so their moment and levels are left out. Its PAW file is pslibrary's, regenerated with an added f projector that was set by agreement with VASP.", "The gap in r²SCAN is usually too narrow, but the 4f levels that are left out, above all Pr's and Tb's, can really lie inside a wide gap, and make the real one narrower still."], "caution": "Some of these results are doubtful; see the notes after them.", "values": {"gap_slope_with_pressure_meV_per_GPa": 2.8, "gap_slope_with_log_volume_eV": -0.54, "least_direct_gap_slope_with_log_volume_eV": -1.61, "hydrostatic_bulk_modulus_GPa": 195}, "structure": {"cell": {"a": 6.302, "c": 10.531}, "sites": [["Ho", "4a", 0, 0, 0.25], ["Ho", "8h", 0.1747, 0.6747, 0], ["P", "4b", 0, 0.5, 0.25], ["O", "4c", 0, 0, 0], ["N", "16l", 0.142, 0.642, 0.3495]], "relaxed_in": "r²SCAN", "starting_structure": "a calculated one from the Open Quantum Materials Database"}, "ground_state": {"method": "r²SCAN", "program": "our DFT code", "energy_above_hull_meV_per_atom": 0, "band_gap_eV": 2.05, "magnetic_order_without_4f_moments": "none"}, "notes_on_the_results": {"notes": ["With 2% less and more volume (steps of 0.02 in ln V), and the shape and atoms relaxed, the pressure changes by +4.07 and −3.75 GPa, which is a bulk modulus of 195 GPa. Each 1% of volume changes a by 0.37% and c by 0.26%.", "The r²SCAN gap changes by +10 meV when squeezed and by −12 meV when stretched, so dE/d ln V is −0.54 eV and dE/dP is 2.8 meV per GPa.", "The least direct gap changes by +32 meV when squeezed and by −33 meV when stretched, so its dE/d ln V is −1.61 eV and its dE/dP is 8.2 meV per GPa.", "A slope of under 1 eV in the volume is within the method's error, so even its sign is unsure."]}, "run_times": {"this_property": ["Our DFT code, r²SCAN relaxation in a fixed cell, 5 runs (18 atoms, 200 k-points): from 8 s (1 step) to 18 s (4 steps) on 16 vCPUs (AMD EPYC), summing to 66 s.", "Our DFT code, r²SCAN single point with band energies, 3 runs (18 atoms, 75 k-points, bands at 38 k-points): 14 to 16 s each on 4 vCPUs (AMD EPYC), summing to 45 s.", "Together these used 21 vCPU-minutes."]}}